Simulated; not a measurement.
{"step": "AlH2F* → AlH2* + F*", "face": "IrAl(110)", "about": "Part of a network of reactions for the thermal atomic layer deposition of IrAl on itself. The slab was cut from the crystal at rev-vdW-DF2's lattice (a = 3.006 Å), and is 6.5 Å thick, with its lowest 50% of atoms held and Al and Ir outermost. In rev-vdW-DF2 it had the lowest surface energy, by only 1 to 3%, of 8 endings of 5 low-index faces that aren't polar, each in its smallest cell, at chemical potentials midway between those of the film's equilibria with its two neighbouring solids. In rev-vdW-DF2's tests of this slab with Cl, CO and an adatom, a finer k-mesh than the energies' moved an energy of adsorption by up to 0.04 eV (2.2%), a wider cell (where the site was the same) by 0.02 eV (1.0%), and more held layers by 0.08 eV (4.1%), where the percentages are of those energies' mean size.", "method": "Plane-wave PAW DFT in our DFT code. rev-vdW-DF2 made the structures and vibrations, from starts that learned potentials proposed, and r²SCAN+rVV10, optB88-vdW and RPBE are single points on those structures. optB88-vdW is close kin to rev-vdW-DF2, so their agreement shows little, and RPBE has no dispersion, so it binds large fragments too weakly. A star marks what is adsorbed. Each fragment is alone in its cell on a clean face, where a film that grows is crowded and rough. Energies are electronic, with no zero-point energy unless they say so. The slab is Al32Ir32, with its lowest 32 atoms held, in a cell of 1.02 nm² by 22.5 Å, with a dipole correction. Its k-mesh is 2×2 shifted for structures and 3×3 for energies, which are extrapolated from a Gaussian smearing of 0.2 eV. Each energy had a search for lower electronic states. rev-vdW-DF2's also tested for a magnet, and the other methods have spin only where it found one. Wavenumbers are with the slab held still, so by the reduced mass the stretch of a bond to one of its atoms is too low, by up to about half where that atom is much the lighter. Reactants and products are each at their lowest found, and apart, from runs that aren't among those timed here. Free molecules and solids were relaxed in rev-vdW-DF2 too, in cells and meshes of their own, and each method has one cutoff for them and the slab. Atoms count as bonded within 1.22 times the sum of their covalent radii plus 0.1 Å, and hollows of different stacking aren't told apart.", "search": "The learned potential PET-MAD began 18 scans and 40 guesses with the bonds half made, and refined the lowest, which it also tried at 24 other places. Another learned potential climbed from 32 copies of the lowest tops. A second search began from a low pose of AlH2F* that DFT had relaxed, and DFT also tried pulling that apart. DFT tried 5 of the lowest paths, and a lower one may exist. Moves between sites and conformers are taken to be faster than the step. One calculator jumped between all these structures, which is the likely cause of any warning on its trajectory's energy.", "known_errors": ["Against 15 barriers of small molecules on Ru, Rh, Ir and NiAl, derived from measurements (three are those of functionals that match molecular beams, one of them RPBE), the mean absolute error was 0.41 eV (46% of the mean size) in rev-vdW-DF2, 0.50 (55%) in r²SCAN+rVV10, 0.35 (39%) in optB88-vdW and 0.16 (18%) in RPBE. On average rev-vdW-DF2 put the 7 from the gas 0.56 eV (77%) too low, the 5 splittings on the surface 0.29 eV (31%) too low and the 3 recombinations 0.28 eV (22%) too high. In rev-vdW-DF2, 29 differences between them of over 0.2 eV (0.87 on average) were 58% off, and 86% had the right sign. So rev-vdW-DF2 missed our pass mark (0.2 eV and 25%, with differences under 50% off and 85% right in sign). RPBE met it. Trends between faces are barely tested. No measured case had a halogen, a precursor or a large ligand, or was on Mo or a silicide.", "In all 26 whole reactions that were checked against tabulated enthalpies (of metal halides, carbonyls and RuO₄), all four methods put the way from the gaseous precursor to the film too far uphill, by a mean 1.6 to 1.9 eV a molecule (47% to 57% of the mean size). Their spread doesn't show this error, and how it's shared among the steps is unknown.", "A random 162 steps were searched again on PET-MAD alone, about three times as hard and from another seed. In rev-vdW-DF2 its top was over 0.1 eV lower (about 14% of a typical barrier) in 24, and that much higher in 11. Only 10 of the lower ones were converged saddles that lead to the products, and those were at most 0.5 eV lower.", "As a test of the program alone, VASP made r²SCAN+rVV10 single points on the same structures for 1099 steps of smaller fragments without spin. Its barriers differed from our DFT code's by a mean 0.004 eV (0.6% of their mean size), and by at most 0.03."], "outcome": "The top is a saddle that was converged on DFT's forces, with a negative curvature along its mode. DFT relaxations from its two sides gave the structures before and after it. Those could stop at 0.05 eV/Å, so either may be a shelf and no true minimum.", "top_above_the_reactants_eV": {"rev-vdW-DF2": 1.5, "r²SCAN+rVV10": 1.67, "optB88-vdW": 1.4, "RPBE": 1.7, "range": "0.30 eV, 19% of their mean size (0.27 eV without RPBE)"}, "top_above_the_free_molecule_eV": {"rev-vdW-DF2": -2.02, "r²SCAN+rVV10": -2.49, "optB88-vdW": -1.91, "RPBE": -1.38, "range": "1.11 eV, 57% of their mean size (0.58 eV without RPBE)", "signs": "agree"}, "reaction_energy_eV": {"rev-vdW-DF2": 1.4, "r²SCAN+rVV10": 1.66, "optB88-vdW": 1.24, "RPBE": 1.4, "range": "0.42 eV, 29% of their mean size (0.42 eV without RPBE)", "signs": "agree"}, "rates": {"about": "By transition-state theory, at kT/h over the highest in free energy of the top and the two sides, with no tunnelling, diffusion or count of equivalent paths. Where two fragments meet, a constant is per site, and is to be multiplied by both coverages. The adsorbate's atoms vibrate harmonically on a rigid slab, with imaginary modes and those under 50 cm⁻¹ raised to that, which understates the entropy of what is loosely bound.", "°C": [200, 300, 400], "forward": {"rev-vdW-DF2_zero_point_change_to_the_top_eV": -0.02, "rev-vdW-DF2_prefactor_over_the_top_at_300_°C_per_s": "1.5e+12", "log10_rate_constant_per_s": {"rev-vdW-DF2": [-3.7, -0.9, 1.1], "r²SCAN+rVV10": [-5.4, -2.3, -0.1], "optB88-vdW": [-2.6, 0.0, 1.8], "RPBE": [-5.8, -2.6, -0.4], "range": [3.2, 2.6, 2.2], "range_without_RPBE": [2.8, 2.3, 1.9]}}, "backward": {"rev-vdW-DF2_zero_point_change_to_the_top_eV": 0.0, "rev-vdW-DF2_prefactor_over_the_top_at_300_°C_per_s": "8.3e+11", "log10_rate_constant_per_s": {"rev-vdW-DF2": [10.8, 11.0, 11.1], "r²SCAN+rVV10": [11.9, 11.9, 11.9], "optB88-vdW": [10.2, 10.5, 10.7], "RPBE": [8.7, 9.3, 9.7], "range": [3.2, 2.6, 2.2], "range_without_RPBE": [1.7, 1.4, 1.2]}}, "from_the_gas": {"about": "Of an ideal gas that is trapped at every collision, and then either leaves or takes this step, on 15 sites a nm².", "collisions_per_site_and_s_at_10_Pa": [12000.0, 11000.0, 9800.0], "log10_chance_per_collision": {"rev-vdW-DF2": [0.0, 0.0, 0.0], "r²SCAN+rVV10": [0.0, 0.0, 0.0], "optB88-vdW": [0.0, 0.0, 0.0], "RPBE": [0.0, 0.0, 0.0], "range": [0.0, 0.0, 0.0], "range_without_RPBE": [0.0, 0.0, 0.0]}}}, "in_rev-vdW-DF2": {"apart": {"AlH2F*": "Al to 2 Al and 2 Ir; H to 1 Ir (×2)", "AlH2*": "Al to 2 Al and 2 Ir; H to 1 Ir", "F*": "F to 1 Al"}, "along_the_path": {"before": {"eV_against_the_top_on_the_structures_mesh": -1.12, "parting_Al1–F2_Å": 1.82, "bonded": "Al to 2 Al and 2 Ir; F to 1 Al; H to 1 Ir"}, "top": {"eV_against_the_top_on_the_structures_mesh": 0.0, "parting_Al1–F2_Å": 3.26, "bonded": "Al to 2 Al and 2 Ir; F to 2 Al; H to 1 Ir"}, "after": {"eV_against_the_top_on_the_structures_mesh": -0.25, "parting_Al1–F2_Å": 3.9, "bonded": "Al to 2 Al and 2 Ir; F to 1 Al; H to 1 Ir"}}, "at_the_top": {"bonds_to_the_slab_Å": {"Al1–Ir(s)": [2.4, 2.54], "Al1–Al(s)": [2.89, 2.98], "F2–Al(s)": [2.01, 2.06], "H3–Ir(s)": [1.64]}, "own_bonds_Å": {"Al1–H4": 1.58}, "bader_charge_e": 0.16, "bader_charges_e": {"Al1": 1.97, "F2": -0.89, "H3": -0.23, "H4": -0.68}, "work_function_eV": {"clean": 5.22, "with_it": 5.07}, "d_band_centre_of_the_bonded_atoms_when_clean_eV": -1.69, "largest_move_of_a_slab_atom_Å": 0.22, "wavenumbers_cm-1": "30 130 192 210 299 342 398 450 496 658 1896 1943", "structure_Å": "Al1 0.00 0.00 1.83; F2 1.32 -2.93 1.28; H3 -0.92 -1.80 1.49; H4 -0.08 -0.06 3.41; Al(s) -1.81 1.14 -0.11; Al(s) 1.81 -1.44 -0.06; Ir(s) 0.88 1.03 -0.15; Ir(s) -0.99 -1.34 -0.08; Al(s) 0.02 -3.81 0.04"}}, "notes": ["No barrier was sought between the gas and its adsorbed state."], "doubts": ["Some of these results are doubtful; see the notes after them."], "notes_on_the_results": {"doubts": ["AlH2F* is 1.47 eV higher in rev-vdW-DF2 in the lowest pose found with no bond past the usual limit.", "AlH2* is 0.77 eV higher in rev-vdW-DF2 in the lowest pose found with no bond past the usual limit.", "On a rigid slab the saddle has no imaginary mode, so its lowest one is left out of the rates."]}, "run_times": ["a search for a fragment's poses with the learned potential PET-MAD (68 atoms): 117 s on 16 vCPUs (AMD EPYC).", "a search for a step's saddles with the learned potential PET-MAD, 2 runs (68 atoms): 919 to 945 s each on 16 vCPUs (AMD EPYC).", "rev-vdW-DF2 search for a saddle and its ends in our DFT code, with the learned potential PET-MAD choosing the steps, 5 runs (68 atoms): 295 to 1,690 s each on 16 vCPUs (AMD EPYC, Intel Xeon).", "rev-vdW-DF2 relaxation of a slab in our DFT code (64 atoms): 18 s on 16 vCPUs (AMD EPYC).", "rev-vdW-DF2 single point on a slab in our DFT code, with a search for lower electronic states, 3 runs (64 to 68 atoms): 18 to 312 s each on 16 vCPUs (AMD EPYC, Intel Xeon).", "r²SCAN+rVV10 single point on a slab in our DFT code, with a search for lower electronic states, 2 runs (64 to 68 atoms): 67 to 162 s each on 16 vCPUs (AMD EPYC, Intel Xeon).", "optB88-vdW single point on a slab in our DFT code, with a search for lower electronic states, 2 runs (64 to 68 atoms): 24 to 40 s each on 16 vCPUs (AMD EPYC, Intel Xeon).", "RPBE single point on a slab in our DFT code, with a search for lower electronic states, 2 runs (64 to 68 atoms): 18 to 36 s each on 16 vCPUs (AMD EPYC).", "searches for saddles and their ends with a learned potential, and not DFT (68 atoms): 14 s on one shared H100.", "rev-vdW-DF2 force constants of an adsorbate by finite differences in our DFT code (68 atoms): 153 s on 16 vCPUs (AMD EPYC)."]}